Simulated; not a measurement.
{"formula": "LaPdP", "space_group": "P6_3/mmc", "property": "optical response and colour of a metal", "method": {"name": "r²SCAN", "program": "dft", "known_error": "In our tests on 21 metals, its reflectance near 633 nm missed the measured one by 4 percentage points in the median, but by 19 to 28 in copper, TiN and AuAl₂, and in an earlier test by 38 in VN."}, "notes": ["The spectrum is that of independent particles, without local fields or spin–orbit coupling. The free electrons' damping isn't calculated, but taken as 0.1 eV. The transitions between bands are smeared by 0.1 eV, and their lifetimes, which would smooth peaks and dips, are left out.", "A reflectance is a flat surface's at normal incidence, and the colour is that of its mirror reflection in daylight. They and ε are means over polarisations. The film is free-standing and has that mean ε, and the sunlight is AM1.5G. The sphere is far smaller than the wavelength, and a value for a range is a mean over photon energy. The dip is the lowest clear local minimum from 390 to 750 nm, and its place is only rough.", "r²SCAN misplaces the f levels of La, so the transitions from or to them are unreliable.", "The lowest plasmon is taken as the first energy at which ε₁ rises through zero with an ε₂ under 2, or under 5 if that zero is sharp. The strongest peak of energy loss can lie far higher. Over 8 eV ε₁ often grazes zero, so the plasmon can be many eV wide, and another zero could have counted. Its energy hasn't been tested against measurement."], "values": {"unscreened_plasma_energy_of_free_electrons_eV": 1.73, "least_unscreened_plasma_energy_over_polarisations_eV": 0.94, "polarisation_of_plasmon_and_onset": "across c", "lowest_plasmon_eV": 13.85, "interband_onset_eV": null, "reflectance_percent": {"450 nm": 38, "550 nm": 47, "633 nm": 49, "650 nm": 49}, "permittivity_at_633_nm": {"ε1": 8.8, "ε2": 20}, "dip_in_reflectance": {"wavelength_nm": 420, "reflectance_percent": 37}, "interband_ε2": {"0.5 eV": 0.8, "0.75 eV": 1.6, "1 eV": 1.9, "1.25 eV": 4.7, "1.5 eV": 15, "2 eV": 19, "3 eV": 11, "5 eV": 8.4}, "colour_CIELAB": {"L*": 73, "a*": 1, "b*": 9, "C*": 9}, "sunlight_absorbed_by_an_opaque_piece_percent": 56, "daylight_through_a_10_nm_film_percent": 28, "width_of_hyperbolic_range_eV": 0.11, "absorption_of_a_small_sphere_in_water_um2_per_um3": {"400 to 700 nm": 13, "700 to 1350 nm": 1.8}, "mean_interband_ε2_from_800_to_2500_nm": 4.2}, "structure": {"cell": {"a": 4.28, "c": 7.992}, "sites": [["La", "2a", 0, 0, 0], ["Pd", "2c", "1/3", "2/3", 0.25], ["P", "2d", "1/3", "2/3", 0.75]], "relaxed_in": "r²SCAN", "starting_structure": "a calculated one from the Materials Project"}, "ground_state": {"method": "r²SCAN", "program": "dft", "energy_above_hull_meV_per_atom": 0, "magnetic_order": "none"}, "notes_on_the_results": {"notes": ["The free electrons' plasma energy is 1.73 eV (2.0 across c and 0.9 along c). The plasmon is given for light polarised across c, where the crystal conducts best. That polarisation's ε₁ first rises through zero at 0.47 eV, but with an ε₂ of 4.7 that is too damped to count as a plasmon. With such a loss a zero counts only if its width is under a fifth of its energy, and this one's is 0.10 eV, which depends on the assumed damping. The lowest zero that is sharp, or has little loss, is the plasmon at 13.85 eV.", "Up to 8 eV, the mean ε₂ of the transitions between bands has local peaks of 24 at 1.7 eV, 15 at 3.7 eV and 7.6 at 7.1 eV. For light polarised across c, the ε₂ of the transitions between bands is already over 1 at 0.3 eV, the lowest energy that is looked at, so no onset is given. A clear window, in which it stays under 1 just above the plasmon, is looked for only where the plasmon lies under 5 eV.", "At 633 nm, depending on the polarisation, it reflects 50% across c and 46% along c, a contrast of 3 points by the unrounded values.", "The absorption of a small sphere of it in water has no strong, clear peak between 0.5 and 5 eV, but rises to 52 μm² per μm³ by 5 eV. The sphere's plasmon needs ε₁ near −3.5 and a small ε₂.", "From 0.3 eV, the lowest energy that is looked at, to 0.41 eV the crystal is hyperbolic: ε₁ is negative for one polarisation and positive for another, and in both larger in size than ε₂. The loss matters least at 0.32 eV, where ε is −24 + 15i across c and 9.2 + 2.5i along c. Its upper end is set by the negative ε₁, where ε is −5.7 + 6.2i across c."]}, "run_times": {"this_property": ["r²SCAN single point with independent-particle optics (6 atoms, 600 k-points, 71 empty bands): 4.8 min on 4 vCPUs (AMD EPYC)."]}}